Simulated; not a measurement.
{"formula": "RbK2Gd(PO4)2", "space_group": "P-3m1", "property": "band gap and magnetic moments under pressure", "method": {"name": "r²SCAN, from cells of slightly less and more volume with the shape and atoms relaxed, at 0 K", "program": "dft", "known_error": "In our tests of r²SCAN on nine mostly stiff crystals without moments, the gap's dE/d ln V was on average 1.0 eV from the measured one and its dE/dP 7 meV per GPa, though a soft crystal's error per GPa can be many times that, and those tests say nothing of a magnet's slopes."}, "notes": ["The remaining notes are on the crystal's structure and ground state.", "The gap in r²SCAN is typically 20 to 30% too narrow, by our tests.", "r²SCAN can choose the wrong magnetic order, or give one to a crystal that really has none."], "caution": "Some of these results are doubtful; see the notes after them.", "values": {"gap_slope_with_pressure_meV_per_GPa": 27.6, "gap_slope_with_log_volume_eV": -1.28, "least_direct_gap_slope_with_log_volume_eV": -1.69, "log_moment_slope_with_log_volume": 0.01, "hydrostatic_bulk_modulus_GPa": 46.2}, "structure": {"cell": {"a": 5.707, "c": 7.738}, "sites": [["Rb", "1a", 0, 0, 0], ["K", "2d", "1/3", "2/3", 0.2715], ["Gd", "1b", 0, 0, 0.5], ["P", "2d", "1/3", "2/3", 0.7452], ["O", "2d", "1/3", "2/3", 0.9397], ["O", "6i", 0.1866, 0.8134, 0.6722]], "relaxed_in": "r²SCAN", "starting_structure": "a calculated one from the Open Quantum Materials Database"}, "ground_state": {"method": "r²SCAN", "program": "dft", "energy_above_hull_meV_per_atom": 11, "band_gap_eV": 4.57, "magnetic_order": "ferromagnetic", "kind_of_order_is_decided_in_this_method": false}, "notes_on_the_results": {"notes": ["With 2% less and more volume (steps of 0.02 in ln V), and the shape and atoms relaxed, in the same magnetic order, the pressure changes by +0.97 and −0.88 GPa, which is a bulk modulus of 46.2 GPa. Each 1% of volume changes a by 0.10% and c by 0.80%.", "The r²SCAN gap changes by +25 meV when squeezed and by −26 meV when stretched, so dE/d ln V is −1.28 eV and dE/dP is 27.6 meV per GPa.", "The least direct gap changes by +34 meV when squeezed and by −34 meV when stretched, so its dE/d ln V is −1.69 eV and its dE/dP is 36.5 meV per GPa.", "The integral of the spin density's size, which is 0.50 μB per atom, changes by −0.01% when squeezed and by +0.01% when stretched, so d ln m/d ln V is 0.01. The net moment doesn't change.", "Its elastic constants didn't settle whether the structure is mechanically stable, and these results are for it with its symmetry kept.", "The remaining notes are on the crystal's structure and ground state.", "The magnetic order is undecided, since the lowest states are too close to rank with confidence."]}, "run_times": {"this_property": ["r²SCAN relaxation in a fixed cell, 7 runs (14 atoms, 240 k-points, spin-polarised): from 8 s to 35 s (both of those: 3 steps) on 16 vCPUs, summing to 2.7 min.", "r²SCAN single point with band energies, 3 runs (14 atoms, 240 k-points, bands at 37 k-points, spin-polarised): 7 to 22 s each on 16 vCPUs, summing to 48 s.", "Together these used 57 vCPU-minutes."]}}